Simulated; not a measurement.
{"step": "AlI3* + CuCl* → AlClI3* + Cu*", "face": "θ-CuAl₂(001)", "about": "Part of a network of reactions for the thermal atomic layer deposition of CuAl2 on itself. The slab was cut from the crystal at rev-vdW-DF2's lattice (a = 6.044, c = 4.870 Å), and is 7.1 Å thick, with its lowest 55% of atoms held and Al outermost. In rev-vdW-DF2 it had the lowest surface energy of 29 endings of 9 low-index faces that aren't polar, each in its smallest cell, at chemical potentials midway between those of the film's equilibria with its two neighbouring solids. In rev-vdW-DF2's tests of this slab with Cl, CO and an adatom, a finer k-mesh than the energies' moved an energy of adsorption by up to 0.07 eV (5.8%), a wider cell (where the site was the same) by 0.02 eV (1.8%), and more held layers by 0.10 eV (8.0%), where the percentages are of those energies' mean size. The film is taken to be this form of the crystal, though it may grow in another, or be amorphous.", "method": "Plane-wave PAW DFT in our DFT code. rev-vdW-DF2 made the structures and vibrations, from starts that learned potentials proposed, and r²SCAN+rVV10, optB88-vdW and RPBE are single points on those structures. optB88-vdW is close kin to rev-vdW-DF2, so their agreement shows little, and RPBE has no dispersion, so it binds large fragments too weakly. A star marks what is adsorbed. Each fragment is alone in its cell on a clean face, where a film that grows is crowded and rough. Energies are electronic, with no zero-point energy unless they say so. The slab is Al64Cu24, with its lowest 48 atoms held, in a cell of 1.46 nm² by 25 Å, with a dipole correction. Its k-mesh is 3×3 for structures and 3×3 for energies, which are extrapolated from a Gaussian smearing of 0.2 eV. Each energy had a search for lower electronic states. rev-vdW-DF2's also tested for a magnet, and the other methods have spin only where it found one. Wavenumbers are with the slab held still, so by the reduced mass the stretch of a bond to one of its atoms is too low, by up to about half where that atom is much the lighter. Reactants and products are each at their lowest found, and apart, from runs that aren't among those timed here. For a metal complex that any cycle doses, a whole silane, H2, O2, O3 and N2O, that is only among the forms in which it lands from the gas. Atoms count as bonded within 1.22 times the sum of their covalent radii plus 0.1 Å, and hollows of different stacking aren't told apart.", "search": "The learned potential PET-MAD began 18 scans and 40 guesses with the bonds half made, and refined the lowest, which it also tried at 24 other places. Another learned potential climbed from 32 copies of the lowest tops. DFT tried 2 of the lowest paths, and a lower one may exist. Moves between sites and conformers are taken to be faster than the step. One calculator jumped between all these structures, which is the likely cause of any warning on its trajectory's energy.", "known_errors": ["Against 15 barriers of small molecules on Ru, Rh, Ir and NiAl, derived from measurements (three are those of functionals that match molecular beams, one of them RPBE), the mean absolute error was 0.41 eV (46% of the mean size) in rev-vdW-DF2, 0.50 (55%) in r²SCAN+rVV10, 0.35 (39%) in optB88-vdW and 0.16 (18%) in RPBE. On average rev-vdW-DF2 put the 7 from the gas 0.56 eV (77%) too low, the 5 splittings on the surface 0.29 eV (31%) too low and the 3 recombinations 0.28 eV (22%) too high. In rev-vdW-DF2, 29 differences between them of over 0.2 eV (0.87 on average) were 58% off, and 86% had the right sign. So rev-vdW-DF2 missed our pass mark (0.2 eV and 25%, with differences under 50% off and 85% right in sign). RPBE met it. Trends between faces are barely tested. No measured case had a halogen, a precursor or a large ligand, or was on Mo or a silicide.", "In all 26 whole reactions that were checked against tabulated enthalpies (of metal halides, carbonyls and RuO₄), all four methods put the way from the gaseous precursor to the film too far uphill, by a mean 1.6 to 1.9 eV a molecule (47% to 57% of the mean size). Their spread doesn't show this error, and how it's shared among the steps is unknown.", "A random 162 steps were searched again on PET-MAD alone, about three times as hard and from another seed. In rev-vdW-DF2 its top was over 0.1 eV lower (about 14% of a typical barrier) in 24, and that much higher in 11. Only 10 of the lower ones were converged saddles that lead to the products, and those were at most 0.5 eV lower.", "As a test of the program alone, VASP made r²SCAN+rVV10 single points on the same structures for 1099 steps of smaller fragments without spin. Its barriers differed from our DFT code's by a mean 0.004 eV (0.6% of their mean size), and by at most 0.03."], "outcome": "The top is a saddle that was converged on DFT's forces, with a negative curvature along its mode. DFT relaxations from its two sides gave the structures before and after it. Those could stop at 0.05 eV/Å, so either may be a shelf and no true minimum.", "top_above_the_reactants_eV": {"rev-vdW-DF2": 0.07, "r²SCAN+rVV10": 0.01, "optB88-vdW": 0.12, "RPBE": 0.35, "range": "0.34 eV, 247% of their mean size (0.11 eV without RPBE)"}, "rates": {"about": "By transition-state theory, at kT/h over the highest in free energy of the top and the two sides, with no tunnelling, diffusion or count of equivalent paths. Where two fragments meet, a constant is per site, and is to be multiplied by both coverages. The adsorbate's atoms vibrate harmonically on a rigid slab, with imaginary modes and those under 50 cm⁻¹ raised to that, which understates the entropy of what is loosely bound.", "forward": {"rev-vdW-DF2_zero_point_change_to_the_top_eV": -0.01, "rev-vdW-DF2_prefactor_over_the_top_at_300_°C_per_s": "4.6e+12", "log10_rate_constant_per_s": {"r²SCAN+rVV10": [12.2, 12.4, 12.5], "optB88-vdW": [10.6], "RPBE": [8.0, 8.9, 9.6], "range_without_RPBE": [1.7, 1.4, 1.2]}}, "backward": "In every method its free energy only falls, so it's at the theory's ceiling of kT/h, about 1e13 per s."}, "in_rev-vdW-DF2": {"apart": {"AlI3*": "Al to 1 Al; I to 1 Al (×2)", "CuCl*": "Cu to 4 Al and 1 Cu; Cl to 1 Al", "AlClI3*": "Al to 1 Al; Cl to 1 Al; I to 1 Al (×2)", "Cu*": "Cu to 4 Al and 2 Cu"}, "along_the_path": {"before": {"eV_against_the_top_on_the_structures_mesh": -0.14, "parting_Cu5–Cl6_Å": 2.57, "forming_Al1–Cl6_Å": 3.6, "bonded": "Al to 1 Al; I to 1 Al (×2); Cu to 4 Al and 1 Cu; Cl to 1 Al"}, "top": {"eV_against_the_top_on_the_structures_mesh": 0.0, "parting_Cu5–Cl6_Å": 2.98, "forming_Al1–Cl6_Å": 2.68, "bonded": "Al to 1 Al; I to 1 Al (×2); Cu to 4 Al and 1 Cu; Cl to 1 Al"}, "after": {"eV_against_the_top_on_the_structures_mesh": -0.07, "parting_Cu5–Cl6_Å": 3.46, "forming_Al1–Cl6_Å": 2.3, "bonded": "Al to 3 Al; I to 1 Al; Cu to 4 Al and 1 Cu; Cl to 1 Al"}}, "at_the_top": {"bonds_to_the_slab_Å": {"Al1–Al(s)": [2.59], "I2–Al(s)": [2.72], "I3–Al(s)": [3.05], "Cu5–Cu(s)": [2.4], "Cu5–Al(s)": [2.48, 2.62, 2.65, 2.91], "Cl6–Al(s)": [2.31]}, "own_bonds_Å": {"Al1–I2": 3.06, "Al1–I3": 2.65, "Al1–I4": 2.7, "Al1–Cu5": 2.68, "I4–Cu5": 2.63, "Al1–Cl6": 2.68}, "bader_charge_e": -2.08, "bader_charges_e": {"Al1": 1.05, "I2": -0.68, "I3": -0.68, "I4": -0.52, "Cu5": -0.4, "Cl6": -0.84}, "work_function_eV": {"clean": 4.06, "with_it": 4.55}, "d_band_centre_of_the_bonded_atoms_when_clean_eV": -3.8, "largest_move_of_a_slab_atom_Å": 0.38, "wavenumbers_cm-1": "64i 23 27 33 39 50 56 64 81 94 101 106 114 121 189 227 266 311", "structure_Å": "Al1 0.00 0.00 2.51; I2 -3.02 -0.26 2.92; I3 -0.12 2.58 3.11; I4 0.51 -2.26 3.90; Cu5 1.20 -2.10 1.36; Cl6 2.67 0.24 2.47; Al(s) -0.64 -0.72 0.11; Al(s) -3.64 0.15 0.30; Al(s) 0.33 2.16 0.12; Cu(s) 1.35 -1.79 -1.01; Al(s) 2.30 0.33 0.19; Al(s) 3.42 -2.78 0.09; Al(s) 0.35 -4.00 0.00"}}, "notes": ["Past the top further bonds part, to give AlClI2* + Cu* + I*, so the path doesn't end at the equation's products, and any backward rate follows only from detailed balance.", "In rev-vdW-DF2, optB88-vdW, RPBE the top lies below the reactants or the products, so the barrier is only the rise to the higher of those."], "doubts": ["Some of these results are doubtful; see the notes after them."], "notes_on_the_results": {"doubts": ["Cu* moves distant atoms of the slab by up to 0.63 Å, so its energy may include a change of the face itself."]}, "run_times": ["a search for a fragment's poses with the learned potential PET-MAD (92 atoms): 682 s on 16 vCPUs (AMD EPYC).", "a search for a step's saddles with the learned potential PET-MAD (94 atoms): 1,788 s on 16 vCPUs (AMD EPYC).", "rev-vdW-DF2 search for a saddle and its ends in our DFT code, with the learned potential PET-MAD choosing the steps (94 atoms): 1,188 s on 16 vCPUs (AMD EPYC).", "rev-vdW-DF2 relaxation of a slab in our DFT code (88 atoms): 45 s on 16 vCPUs (AMD EPYC).", "rev-vdW-DF2 single point on a slab in our DFT code, with a search for lower electronic states, 3 runs (88 to 94 atoms): 29 to 340 s each on 16 vCPUs (AMD EPYC).", "r²SCAN+rVV10 single point on a slab in our DFT code, with a search for lower electronic states, 2 runs (88 to 94 atoms): 112 to 170 s each on 16 vCPUs (AMD EPYC).", "optB88-vdW single point on a slab in our DFT code, with a search for lower electronic states, 2 runs (88 to 94 atoms): 32 to 43 s each on 16 vCPUs (AMD EPYC).", "RPBE single point on a slab in our DFT code, with a search for lower electronic states, 2 runs (88 to 94 atoms): 34 to 52 s each on 16 vCPUs (AMD EPYC).", "searches for saddles and their ends with a learned potential, and not DFT (94 atoms): 32 s on one shared H100.", "rev-vdW-DF2 force constants of an adsorbate by finite differences in our DFT code (94 atoms): 902 s on 16 vCPUs (AMD EPYC)."]}